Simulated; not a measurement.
{"material": "amorphous SiO₂/largely crystalline HfO₂ with an oxide layer of 50% Dy and 50% Y", "family": "dipole layers between amorphous silica and largely crystalline hafnia", "design": {"dopant": "Dy", "codopant": "Y", "share": 50}, "added_cations_1e14_per_cm2": {"Dy": 3.63, "Y": 3.63}, "method": "Learned potentials made this structure. NEP89 quenched the two films, and PET-MAD relaxed them, and then, with every mass set to 25 u, melted the middle of the stack at 5000 K, held it at 3200 K for 4.5 ps, cooled it to 1400 K in 9 ps and then to 100 K, and relaxed it. r²SCAN in our DFT code at 500 eV (PAW, Γ point, dipole correction) then relaxed it for up to 12 steps, towards 0.12 eV/Å. Atoms tagged 0 stayed where the potentials put them, and those tagged 2 moved as one body. The undoped stacks' and crystalline oxides' values were calculated beforehand in our DFT code, with the same PAW files. A threshold shift is the vacuum step of a blank, which is the same stack with a layer of HfO₂, less this stack's. The learned potential is poor for open 4f shells, so it melted Y in place of Dy, and only the DFT relaxation tells the two apart. There Dy is trivalent, with its 4f electrons held in the core, so their levels are left out of the gap.", "check_against_measurements": "This method missed its check: for six elements, differences between mean shifts were 0.32 V off, where 0.25 was allowed and predicting no change gives 0.44. That supports a large change's direction, and not its size. The other quantities are unchecked. Measured with Dy alone, in other stacks: about −0.25 V from a 1 nm cap, of which an unknown share reached the interface (Van Elshocht et al., Journal of Vacuum Science and Technology B 27, 209, 2009). Measured with Y alone, in other stacks: −0.14 V for 0.1 nm of its oxide, and −0.22 V for 0.7 nm (Zheng et al., IEEE Transactions on Electron Devices, 2022).", "limits": "There is no silicon channel, gate metal or fixed charge, and the layer was put at the interface by hand. The potentials have no explicit long-range electrostatics. PET-MAD's energies favour large dipoles more than r²SCAN's do, so it probably exaggerates differences between layers. The slab's free faces can set its gap. The melt's height is fixed by an assumed volume for each oxide, which the added thickness mostly repeats.", "note": "This is one small glass. Its step scatters from glass to glass by 0.6 to 1.2 V, depending on the layer, so only the mean of many is a prediction. A state's shares are as our DFT code divides it among the atoms, and another division would give other shares.", "caution": "Some of these results are doubtful; see the notes after them.", "zero_of_the_shifts": "The blank only adds HfO₂ to HfO₂, which should shift nothing, yet its vacuum step lies 0.26 ± 0.05 V from that of the stack with no layer, for an unknown cause. So the zero of these shifts is unsure by about that much, and those from the blank were mostly more negative than the measured ones.", "threshold_shift_of_all_cells_V": {"mean": -0.301, "standard_error": 0.07, "cells": 128, "mean_from_the_stack_with_no_layer": -0.036}, "r2SCAN": {"vacuum_step_hafnia_less_silica_eV": -2.225, "slab_gap_eV": 3.859, "highest_filled_state_shares": {"O": 0.95, "Si": 0.03, "Hf": 0.0, "Dy": 0.0, "Y": 0.01}, "lowest_empty_state_shares": {"O": 0.4, "Si": 0.0, "Hf": 0.6, "Dy": 0.0, "Y": 0.0}, "threshold_shift_V": 0.732, "largest_force_left_eV_per_angstrom": 1.726, "dopants": {"Dy": {"effective_coordination_number": 5.41, "oxygen_bond_angstrom": 2.236, "share_of_its_oxygens_on_Si": 0.25, "share_of_its_oxygens_on_Hf": 0.75}, "Y": {"effective_coordination_number": 5.09, "oxygen_bond_angstrom": 2.291, "share_of_its_oxygens_on_Si": 0.45, "share_of_its_oxygens_on_Hf": 0.6}}, "Si_O_Si_bridges": 42, "oxygens_on_one_Si": 12, "O_O_bonds": 0}, "HSE06_on_that_structure": {"vacuum_step_hafnia_less_silica_eV": -2.378, "slab_gap_eV": 4.913}, "structure_from_the_learned_potentials": {"cell_angstrom": [10.5, 10.5, 29.0], "elements": "O Si Si O O Si Si O O Si O O Si O O O O O Si O O O O O O O O O Si O O Si O O O Si Si O O O Si O O O Si O O Si O O Si Si Si O Si O O O O Si O O Si Si Si O Si Si O O O O Hf Hf O Hf Hf O O O Hf Hf O O O O O O O O O O Hf O O O Hf Hf Hf O O O O O O Hf O Hf O O O O O O O O O Hf Hf Hf O O O Hf O O O Hf O O Hf Hf Hf O O Hf O O Hf O O Hf O Hf O O Dy O O Y O O Y O Dy O Y O O O Dy Dy O Y", "tags": "10001011111010010011000010101010111011110000100001011100011010100010011012111211221212221212222112122111222112121122222121111112121121222211112211111111111111111111", "positions_angstrom": [[10.272, 0.162, 9.801], [2.773, 7.508, 6.03], [5.548, 6.995, 6.834], [3.584, 1.217, 7.775], [2.742, 1.128, 10.32], [3.217, 6.475, 8.54], [9.544, 5.283, 10.526], [9.686, 7.168, 13.215], [3.474, 8.768, 11.199], [4.844, 9.612, 11.109], [7.597, 2.633, 9.149], [2.497, 7.604, 7.629], [3.276, 2.475, 14.32], [8.548, 8.969, 5.872], [0.393, 4.509, 6.608], [1.71, 10.463, 12.519], [6.854, 7.806, 7.346], [10.115, 5.268, 8.971], [4.032, 1.096, 9.304], [6.121, 8.819, 11.634], [9.142, 8.653, 8.442], [6.147, 5.694, 6.072], [2.276, 0.732, 5.642], [8.913, 0.657, 7.409], [0.407, 5.496, 11.428], [10.33, 0.14, 5.264], [2.712, 2.314, 12.789], [8.212, 4.478, 7.316], [2.826, 0.929, 11.936], [4.796, 1.503, 5.492], [8.968, 3.909, 11.194], [2.027, 4.667, 6.562], [2.849, 6.616, 10.101], [9.009, 9.39, 11.751], [4.997, 2.271, 9.803], [0.05, 9.358, 8.862], [6.115, 3.365, 9.382], [4.847, 2.758, 14.074], [4.849, 10.2, 9.592], [4.46, 0.416, 12.117], [6.69, 4.342, 6.773], [7.545, 0.778, 5.148], [4.416, 7.71, 5.877], [2.776, 3.269, 6.152], [9.03, 0.222, 10.834], [5.593, 3.934, 7.915], [2.401, 5.958, 5.594], [9.656, 5.201, 7.424], [9.346, 6.672, 6.813], [9.731, 3.363, 13.761], [8.824, 0.057, 5.877], [0.514, 6.399, 12.735], [2.183, 7.916, 10.803], [1.009, 8.456, 9.836], [1.202, 10.078, 5.97], [2.55, 5.073, 8.05], [4.798, 6.534, 8.194], [8.528, 6.504, 10.77], [6.08, 4.424, 10.563], [6.364, 1.635, 5.905], [9.251, 1.396, 11.937], [6.475, 1.238, 7.488], [8.846, 2.919, 12.491], [3.366, 1.736, 6.259], [7.773, 1.135, 8.471], [0.888, 9.844, 7.56], [2.696, 5.373, 14.729], [8.456, 7.984, 7.138], [6.737, 3.186, 5.66], [1.264, 5.711, 13.996], [7.741, 0.244, 9.835], [1.851, 8.677, 5.376], [4.692, 8.743, 19.667], [4.589, 2.212, 23.426], [8.279, 9.681, 17.794], [7.939, 3.364, 19.671], [2.873, 5.615, 18.235], [2.838, 1.063, 23.85], [1.492, 7.663, 12.285], [9.8, 9.852, 20.148], [2.836, 10.129, 22.322], [6.342, 10.127, 22.321], [8.405, 1.803, 18.512], [4.589, 3.464, 21.844], [5.86, 0.903, 16.056], [6.341, 8.755, 23.791], [9.839, 8.754, 23.802], [8.1, 8.716, 21.839], [2.445, 3.749, 14.992], [2.837, 6.316, 23.851], [2.825, 8.68, 15.825], [4.589, 0.74, 22.035], [9.836, 4.874, 22.327], [8.088, 5.992, 22.031], [6.34, 1.062, 23.849], [6.355, 7.509, 19.802], [9.837, 5.846, 18.531], [4.588, 7.462, 23.423], [4.576, 3.384, 19.75], [1.081, 8.716, 21.839], [8.091, 3.466, 21.842], [9.85, 4.394, 20.144], [6.429, 9.958, 20.125], [6.135, 2.243, 19.492], [1.088, 0.743, 22.034], [2.836, 4.875, 22.329], [4.588, 5.989, 22.036], [0.93, 8.662, 19.76], [0.772, 9.448, 17.863], [6.34, 3.504, 23.797], [1.331, 7.026, 18.49], [8.091, 0.743, 22.03], [6.63, 6.256, 13.039], [7.277, 2.734, 12.948], [1.088, 3.465, 21.847], [2.835, 8.755, 23.791], [6.339, 6.314, 23.849], [8.091, 2.21, 23.424], [6.339, 4.876, 22.326], [4.027, 10.252, 16.088], [4.59, 8.714, 21.839], [2.816, 4.815, 20.152], [10.304, 1.736, 16.336], [1.176, 7.918, 16.535], [9.844, 7.287, 20.019], [2.794, 9.434, 20.182], [8.193, 4.596, 18.127], [8.09, 7.462, 23.422], [1.032, 4.363, 18.024], [9.834, 3.502, 23.8], [8.126, 8.525, 19.676], [7.784, 7.692, 12.242], [1.085, 7.463, 23.423], [4.102, 7.111, 18.611], [9.836, 6.31, 23.851], [9.839, 10.124, 22.324], [9.839, 1.059, 23.852], [1.086, 5.991, 22.035], [9.94, 0.623, 17.898], [6.349, 4.673, 20.191], [0.409, 1.584, 19.267], [1.261, 3.202, 19.74], [2.839, 3.505, 23.802], [1.088, 2.209, 23.429], [10.142, 6.344, 16.497], [2.542, 6.055, 16.193], [6.562, 0.629, 18.122], [4.026, 5.677, 13.909], [4.677, 9.874, 17.984], [0.105, 9.389, 13.313], [4.521, 4.462, 18.02], [8.266, 7.137, 18.155], [8.391, 7.939, 16.068], [3.01, 2.257, 19.551], [5.414, 7.513, 14.419], [6.358, 7.0, 16.212], [0.111, 3.678, 15.694], [10.376, 8.892, 15.376], [4.912, 9.623, 14.451], [7.527, 8.621, 14.103], [6.269, 6.031, 18.216], [5.732, 4.359, 12.639], [2.978, 1.258, 15.312], [6.135, 0.889, 13.952]]}, "structure_after_r2SCAN": {"cell_angstrom": [10.5, 10.5, 29.0], "elements": "O Si Si O O Si Si O O Si O O Si O O O O O Si O O O O O O O O O Si O O Si O O O Si Si O O O Si O O O Si O O Si O O Si Si Si O Si O O O O Si O O Si Si Si O Si Si O O O O Hf Hf O Hf Hf O O O Hf Hf O O O O O O O O O O Hf O O O Hf Hf Hf O O O O O O Hf O Hf O O O O O O O O O Hf Hf Hf O O O Hf O O O Hf O O Hf Hf Hf O O Hf O O Hf O O Hf O Hf O O Dy O O Y O O Y O Dy O Y O O O Dy Dy O Y", "tags": "10001011111010010011000010101010111011110000100001011100011010100010011012111211221212221212222112122111222112121122222121111112121121222211112211111111111111111111", "positions_angstrom": [[10.306, 0.231, 9.705], [2.773, 7.508, 6.03], [5.548, 6.995, 6.834], [3.584, 1.217, 7.775], [2.758, 0.973, 10.239], [3.217, 6.475, 8.54], [9.64, 5.255, 10.539], [9.672, 6.916, 13.367], [3.537, 8.683, 11.191], [4.898, 9.535, 11.054], [7.601, 2.627, 9.135], [2.497, 7.604, 7.629], [3.496, 2.276, 14.084], [8.548, 8.969, 5.872], [0.393, 4.509, 6.608], [1.654, 10.413, 12.46], [6.854, 7.806, 7.346], [10.115, 5.268, 8.971], [4.072, 1.04, 9.275], [6.288, 8.896, 11.545], [9.142, 8.653, 8.442], [6.147, 5.694, 6.072], [2.276, 0.732, 5.642], [8.913, 0.657, 7.409], [0.478, 5.475, 11.451], [10.33, 0.14, 5.264], [2.808, 2.203, 12.619], [8.212, 4.478, 7.316], [2.829, 0.782, 11.846], [4.796, 1.503, 5.492], [9.139, 3.814, 11.146], [2.027, 4.667, 6.562], [2.815, 6.618, 10.087], [9.247, 9.261, 11.526], [5.013, 2.232, 9.808], [0.05, 9.358, 8.862], [6.113, 3.335, 9.363], [5.049, 2.605, 13.841], [4.904, 10.147, 9.542], [4.474, 0.293, 12.08], [6.69, 4.342, 6.773], [7.545, 0.778, 5.148], [4.416, 7.71, 5.877], [2.776, 3.269, 6.152], [9.117, 0.14, 10.761], [5.593, 3.934, 7.915], [2.401, 5.958, 5.594], [9.656, 5.201, 7.424], [9.346, 6.672, 6.813], [9.938, 3.222, 13.692], [8.824, 0.057, 5.877], [0.567, 6.454, 12.717], [2.168, 7.928, 10.802], [1.063, 8.488, 9.774], [1.202, 10.078, 5.97], [2.55, 5.073, 8.05], [4.798, 6.534, 8.194], [8.598, 6.443, 10.853], [6.19, 4.438, 10.498], [6.364, 1.635, 5.905], [9.318, 1.234, 11.968], [6.475, 1.238, 7.488], [9.026, 2.829, 12.43], [3.366, 1.736, 6.259], [7.773, 1.135, 8.471], [0.888, 9.844, 7.56], [2.89, 5.052, 14.326], [8.456, 7.984, 7.138], [6.737, 3.186, 5.66], [1.567, 5.827, 13.832], [7.773, 0.256, 9.851], [1.851, 8.677, 5.376], [5.364, 8.235, 19.143], [5.293, 1.664, 22.863], [8.871, 9.052, 17.297], [8.686, 2.782, 19.036], [3.527, 5.114, 17.719], [3.542, 0.515, 23.287], [1.38, 7.748, 12.21], [10.508, 9.392, 19.562], [3.54, 9.581, 21.76], [7.045, 9.58, 21.758], [9.119, 1.158, 17.973], [5.292, 2.917, 21.281], [6.161, 0.734, 15.73], [7.044, 8.207, 23.228], [10.543, 8.206, 23.239], [8.803, 8.169, 21.276], [2.541, 3.509, 14.73], [3.54, 5.768, 23.288], [3.384, 8.363, 15.412], [5.292, 0.192, 21.472], [10.54, 4.326, 21.764], [8.792, 5.445, 21.468], [7.043, 0.515, 23.286], [7.01, 6.98, 19.326], [10.557, 5.372, 18.028], [5.292, 6.914, 22.86], [5.265, 2.859, 19.178], [1.784, 8.168, 21.276], [8.795, 2.919, 21.279], [10.514, 3.842, 19.597], [7.106, 9.443, 19.566], [6.827, 1.751, 18.809], [1.791, 0.196, 21.471], [3.539, 4.328, 21.766], [5.291, 5.442, 21.473], [1.627, 8.169, 19.243], [1.561, 8.998, 17.412], [7.044, 2.956, 23.234], [2.001, 6.546, 18.007], [8.794, 0.195, 21.468], [6.724, 6.411, 13.061], [7.479, 2.69, 12.888], [1.791, 2.917, 21.284], [3.538, 8.208, 23.228], [7.042, 5.767, 23.287], [8.794, 1.662, 22.862], [7.042, 4.328, 21.763], [4.444, 10.042, 15.78], [5.293, 8.167, 21.276], [3.514, 4.264, 19.608], [10.414, 0.782, 15.352], [1.726, 7.474, 16.05], [10.511, 6.809, 19.504], [3.486, 8.956, 19.658], [9.145, 3.842, 17.335], [8.794, 6.914, 22.859], [1.74, 3.894, 17.51], [10.538, 2.954, 23.238], [8.779, 7.969, 19.144], [7.918, 7.781, 12.206], [1.789, 6.915, 22.86], [4.788, 6.583, 18.129], [10.539, 5.763, 23.288], [10.542, 9.576, 21.762], [10.542, 0.511, 23.289], [1.79, 5.443, 21.472], [10.517, -0.125, 17.137], [7.125, 4.122, 19.576], [1.134, 1.243, 18.102], [1.969, 2.64, 19.141], [3.542, 2.957, 23.239], [1.791, 1.661, 22.866], [10.807, 5.918, 16.091], [3.269, 5.789, 15.748], [7.21, 0.065, 17.549], [4.162, 5.311, 13.395], [5.285, 9.397, 17.499], [-0.146, 9.921, 13.576], [5.164, 3.954, 17.464], [8.87, 6.482, 17.682], [8.866, 7.402, 15.488], [3.72, 1.697, 19.046], [5.185, 7.089, 14.548], [6.793, 6.697, 15.871], [0.132, 2.979, 15.682], [10.81, 8.598, 15.228], [5.424, 9.286, 14.246], [8.356, 9.119, 13.888], [6.864, 5.542, 17.728], [6.012, 4.347, 12.558], [3.27, 1.029, 15.08], [6.455, 0.653, 13.599]]}, "notes_on_the_results": {"known_limit": "Where our DFT code holds a lanthanide's 4f shell in the core, it uses pslibrary's PAW files with an added f projector. That projector was set by agreement with VASP, so a repeat in VASP isn't wholly independent. "}, "run_times": ["melt and quench of 2 cells with the learned potential PET-MAD, 64 runs (164 atoms): 2,441 to 5,552 s each on 4 vCPUs (AMD EPYC, Intel Xeon).", "r²SCAN relaxation in our DFT code, 128 runs (164 atoms): 108 to 2,228 s each on 16 vCPUs (AMD EPYC, Intel Xeon).", "HSE06 single point in our DFT code, 4 runs (164 atoms): 458 to 1,429 s each on 16 vCPUs (AMD EPYC, Intel Xeon)."]}